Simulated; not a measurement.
{"formula": "C18H24N6O6S2", "space_group": "P-1", "property": "Bader charges", "method": {"name": "r²SCAN+rVV10, with Bader's analysis of the density", "program": "our DFT code", "known_error": "In our tests on over 100 crystals, our DFT code's and VASP's mean charges of an element differed by 0.01 e in the median, and by about 0.3 e at most, in perchlorates, where our DFT code's match a calculation with all the electrons."}, "notes": ["Sites are numbered by element in the order of the structure's list, and are given only where an element's atoms differ by 0.05 e or more.", "A Bader charge is not an oxidation state: in a salt it's usually smaller, and in an alloy it also counts how the atoms share the space.", "Our own script averages the atoms' charges, and gives any maximum of the density on a bond between two like atoms of a non-metal or metalloid to those atoms.", "The remaining notes are on the crystal's structure and ground state.", "In a crystal of molecules, the gap in r²SCAN+rVV10 was typically 35 to 45% narrower than by G₀W₀ in our tests."], "structure": {"cell": {"a": 6.075, "b": 7.158, "c": 12.88, "alpha": 75.59, "beta": 83.11, "gamma": 84.45}, "sites": [["C", "2i", 0.017, 0.2132, 0.1043], ["C", "2i", 0.0227, 0.9728, 0.6088], ["C", "2i", 0.1794, 0.9527, 0.4307], ["C", "2i", 0.2021, 0.9255, 0.5399], ["C", "2i", 0.2711, 0.4391, 0.4315], ["C", "2i", 0.3251, 0.3832, 0.6239], ["C", "2i", 0.3432, 0.5115, 0.3252], ["C", "2i", 0.397, 0.455, 0.514], ["C", "2i", 0.4537, 0.3991, 0.7016], ["H", "2i", 0.0156, 0.9283, 0.106], ["H", "2i", 0.0409, 0.9521, 0.6937], ["H", "2i", 0.0656, 0.4875, 0.1079], ["H", "2i", 0.1171, 0.3672, 0.4533], ["H", "2i", 0.1688, 0.3151, 0.6459], ["H", "2i", 0.2471, 0.4993, 0.2619], ["H", "2i", 0.2754, 0.0068, 0.1092], ["H", "2i", 0.2799, 0.6247, 0.8939], ["H", "2i", 0.2963, 0.8741, 0.8751], ["H", "2i", 0.2997, 0.3564, 0.0654], ["H", "2i", 0.3186, 0.9167, 0.3764], ["H", "2i", 0.3592, 0.8677, 0.5712], ["O", "2i", 0.126, 0.3112, 0.8504], ["O", "2i", 0.4507, 0.0852, 0.8534], ["O", "2i", 0.4729, 0.3887, 0.9039], ["N", "2i", 0.1116, 0.0404, 0.0986], ["N", "2i", 0.1427, 0.358, 0.1014], ["N", "2i", 0.2031, 0.7593, 0.8841], ["S", "2i", 0.3695, 0.2893, 0.8378]], "relaxed_in": "r²SCAN+rVV10", "starting_structure": "a measured one from the Crystallography Open Database"}, "values": {"mean_charges_e": {"C": 0.16, "H": 0.29, "O": -1.41, "N": -1.33, "S": 3.39}, "charges_of_unlike_sites_e": {"C1": 1.85, "C2": -0.05, "C3": -0.05, "C4": -0.05, "C5": -0.02, "C6": -0.01, "C7": -0.02, "C8": 0.0, "C9": -0.2, "H1": 0.5, "H2": 0.04, "H3": 0.5, "H4": 0.08, "H5": 0.09, "H6": 0.1, "H7": 0.52, "H8": 0.49, "H9": 0.51, "H10": 0.48, "H11": 0.06, "H12": 0.05}, "mean_basin_volumes_Å3": {"C": 10.6, "H": 4.7, "O": 17.6, "N": 16.9, "S": 5.1}}, "ground_state": {"method": "r²SCAN+rVV10", "program": "our DFT code", "energy_above_hull_meV_per_atom": 139, "magnetic_order": "none"}, "notes_on_the_results": {"notes": ["The basins leave out 3% of the cell, where the density is under 0.001 electrons per bohr³."]}, "run_times": {"this_property": ["Our DFT code, r²SCAN+rVV10 single point with Bader charges (56 atoms, 90 k-points): 36 s on 16 vCPUs (AMD EPYC)."]}}